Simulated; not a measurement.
{"formula": "Y6MnSi2S14", "space_group": "P3", "property": "surface energy and band edges", "of": {"face": "(0 1 -1 1)", "terminations": ["YS2 (out of YS3), with S at 0.30 Å, Y (out of YS) at 0.41 Å and Si at 1.39 Å beneath it as cut", "S (out of YS), with S (out of YS3) at 0.47 Å and Y at 0.67 Å beneath it as cut"]}, "method": {"name": "r²SCAN on a slab", "program": "dft"}, "notes": ["The cut isn't flat, but goes round some atoms.", "The cut breaks 15.8 Y–S (2.79 to 3.20 Å) and 1.0 Si–S (2.13 Å) bonds per nm², for the two new faces together.", "The slab's two sides differ, so its energy and stress are their means, and any pair of numbers is in the order of the terminations.", "The slab is bare and stoichiometric. A learned potential (PET-OMat) chose its cut.", "The remaining notes are on the crystal's structure and ground state.", "r²SCAN can choose the wrong magnetic order, or give one to a crystal that really has none."], "caution": "Some of these results are doubtful; see the notes after them.", "values": {"mean_surface_energy_J_per_m2": null, "ionisation_energy_eV": null, "electron_affinity_eV": null}, "structure": {"cell": {"a": 9.864, "c": 5.675}, "sites": [["Y", "3d", 0.1296, 0.3573, 0], ["Y", "3d", 0.3586, 0.229, 0.5053], ["Mn", "1a", 0, 0, 0.2815], ["Si", "1b", "1/3", "2/3", 0.4115], ["Si", "1c", "2/3", "1/3", 0.9192], ["S", "1b", "1/3", "2/3", 0.7812], ["S", "1c", "2/3", "1/3", 0.2883], ["S", "3d", 0.0909, 0.2503, 0.527], ["S", "3d", 0.1066, 0.5841, 0.2637], ["S", "3d", 0.2498, 0.1569, 0.0433], ["S", "3d", 0.5222, 0.1069, 0.77]], "relaxed_in": "r²SCAN", "starting_structure": "a calculated one from the Materials Project", "slab": {"atoms": 138, "thickness_A": 28.4, "surface_cell": {"a": 9.86, "b": 11.38, "gamma": 115.7}}}, "ground_state": {"method": "r²SCAN", "program": "dft", "energy_above_hull_meV_per_atom": 0, "magnetic_order": "antiferromagnetic"}, "notes_on_the_results": {"notes": ["As cut, the slab has an electric field inside, from a polar cut or from charge that passes between its sides, and it wasn't relaxed. Another termination of this face needn't have one. Such a field tilts a slab's levels, and makes its energy depend on its thickness. So its figures are unreliable, and none is given as a value.", "The remaining notes are on the crystal's structure and ground state.", "Without a U, the gap in r²SCAN of a compound with moments on an open d shell can be several times too narrow."], "on_the_method": {"known_error": "None applies, since it gives no value."}}, "run_times": {"this_property": ["The learned potential PET-OMat, first guess at the structure, which DFT may not use (46 atoms): 11 s on 4 vCPUs (AMD EPYC).", "The learned potential PET-OMat, screening and relaxations of candidate slabs, 5 runs: from 88 s (at most 96 atoms, 1 face) to 6.2 min (at most 200 atoms, 5 faces) on 16 vCPUs, summing to 17 min.", "r²SCAN single point, 23 runs (spin-polarised): from 23 s (46 atoms, 18 k-points) to 21 min (138 atoms, 6 k-points, cell with vacuum) on 16 vCPUs, summing to 1.8 h.", "r²SCAN single point, 6 runs (138 atoms, spin-polarised, cell with vacuum): from 9.2 min to 32 min (both of those: 30 k-points) on 32 vCPUs, summing to 98 min.", "r²SCAN relaxation in a fixed cell, 5 runs (4 k-points, spin-polarised, cell with vacuum): from 87 s (92 atoms, 6 steps) to 5.9 min (138 atoms, 6 steps) on 16 vCPUs, summing to 18 min.", "r²SCAN single point with band energies, 3 runs (spin-polarised): from 45 s (46 atoms, 12 k-points, bands at 1 k-point) to 14 min (138 atoms, 4 k-points, bands at 14 k-points, cell with vacuum) on 16 vCPUs (Intel Xeon), summing to 24 min.", "HSE06 single point with band energies (46 atoms, 8 k-points, bands at 5 k-points, spin-polarised): 8.5 min on 32 vCPUs (AMD EPYC).", "HSE06 single point, 2 runs (92 atoms, 4 k-points, spin-polarised, cell with vacuum): 7.8 to 9.6 min each on 16 vCPUs (AMD EPYC).", "Together these used 105 vCPU-hours.", "These runs were for 8 cuts of its faces together."]}}